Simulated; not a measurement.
{"material": "amorphous SiO₂/largely crystalline HfO₂ with an oxide layer of Sr, at 10.9×10¹⁴ cations/cm²", "family": "thinner and thicker dipole layers between amorphous silica and largely crystalline hafnia", "design": {"dopant": "Sr", "codopant": null, "share": 50, "cations": 12}, "added_cations_1e14_per_cm2": {"Sr": 10.88}, "method": "Learned potentials made this structure. NEP89 quenched the two films, and PET-MAD relaxed them, and then, with every mass set to 25 u, melted the middle of the stack at 5000 K, held it at 3200 K for 4.5 ps, cooled it to 1400 K in 9 ps and then to 100 K, and relaxed it. r²SCAN at 500 eV (PAW, Γ point, dipole correction) then relaxed it for up to 12 steps, towards 0.12 eV/Å. Atoms tagged 0 stayed where the potentials put them, and those tagged 2 moved as one body. The undoped stacks' and crystalline oxides' values were calculated beforehand in the DFT code, with the same PAW files. A threshold shift is the vacuum step of a blank, which is the same stack with a layer of HfO₂, less this stack's. The blank's layer has as many cations as this one. What HSE06 adds to the blank is taken from a blank with eight. No cell was tested for whether bonds still join the silica to the hafnia.", "check_against_measurements": "At this dose the method failed its check. With La, Al and Y, mean shifts from the blank were 0.37 V off, where predicting no shift gives 0.29, though the three came out in the measured order. From the stack with no layer, which wasn't the check's zero, they were 0.20 V off. The measured values were interpolated or scaled from other doses, and the other elements and quantities are unchecked at this one. Measured with Sr alone, in other stacks: the most negative of five caps of unknown dose (Kirsch et al., Applied Physics Letters, 2008), whose shifts were 0.25 to 0.6 V in size (Sivasubramani et al., VLSI Symposium 2007).", "limits": "There is no silicon channel, gate metal or fixed charge, and the layer was put at the interface by hand. The potentials have no explicit long-range electrostatics. PET-MAD's energies favour large dipoles more than r²SCAN's do, so it probably exaggerates differences between layers. The slab's free faces can set its gap. The melt's height is fixed by an assumed volume for each oxide, which the added thickness mostly repeats.", "note": "This is one small glass. Its step scatters from glass to glass by 0.6 to 1.2 V, depending on the layer, so only the mean of many is a prediction. A state's shares are as the DFT code divides it among the atoms, and another division would give other shares.", "zero_of_the_shifts": "The blank only adds HfO₂ to HfO₂, which should shift nothing, yet its vacuum step lies 0.41 ± 0.05 V from that of the stack with no layer, for an unknown cause. So the zero of these shifts is unsure by about that much, and those from the blank were mostly more negative than the measured ones.", "threshold_shift_of_all_cells_V": {"mean": -1.608, "standard_error": 0.092, "cells": 128, "mean_from_the_stack_with_no_layer": -1.198}, "r2SCAN": {"vacuum_step_hafnia_less_silica_eV": -1.197, "slab_gap_eV": 3.431, "highest_filled_state_shares": {"Si": 0.03, "O": 0.94, "Hf": 0.0, "Sr": 0.03}, "lowest_empty_state_shares": {"Si": 0.03, "O": 0.58, "Hf": 0.1, "Sr": 0.29}, "threshold_shift_V": -0.416, "largest_force_left_eV_per_angstrom": 0.09, "dopants": {"Sr": {"effective_coordination_number": 4.91, "oxygen_bond_angstrom": 2.495, "share_of_its_oxygens_on_Si": 0.45, "share_of_its_oxygens_on_Hf": 0.5}}, "Si_O_Si_bridges": 43, "oxygens_on_one_Si": 10, "O_O_bonds": 0}, "structure_from_the_learned_potentials": {"cell_angstrom": [10.5, 10.5, 30.0], "elements": "Si O Si O O Si Si O Si O O O O Si O Si O O O O Si O Si O O Si Si Si O O O O Si O O Si O O O Si O O O Si O Si O O O O O O O Si Si O O O O O O O Si Si Si O Si O O Si O O Hf Hf Hf Hf Hf O O O Hf Hf O Hf Hf O O O O O O Hf O O O O O O Hf Hf O Hf O O O O O O Hf O O O Hf O Hf O Hf Hf O O O O O Hf O Hf O O O O O Hf Hf O Hf Hf O O O O O O O O Sr O O O O Sr O Sr Sr Sr O O Sr Sr Sr O Sr O O Sr Sr O Sr O", "tags": "111100101001000000000101111000010101001010100010101100110001111111110011222122222111221121121212111112121112121222121121221212121221122121112122111111111111111111111111", "positions_angstrom": [[6.997, 4.713, 8.977], [1.683, 3.488, 10.398], [1.093, 1.339, 12.796], [1.11, 10.19, 12.936], [0.617, 8.298, 5.596], [5.634, 7.336, 8.276], [3.225, 6.38, 12.619], [6.863, 6.361, 8.726], [0.142, 9.178, 12.084], [8.092, 10.269, 7.672], [0.619, 5.64, 5.732], [5.116, 8.033, 9.632], [3.835, 1.949, 5.106], [0.667, 4.243, 6.562], [4.625, 6.351, 7.45], [8.202, 0.136, 6.078], [4.425, 3.103, 7.347], [7.179, 9.641, 5.266], [0.771, 4.534, 8.16], [8.822, 2.155, 8.306], [4.677, 1.736, 8.185], [5.704, 4.113, 9.642], [8.435, 2.931, 6.94], [2.794, 9.25, 9.534], [4.593, 5.668, 13.029], [1.109, 4.784, 11.186], [2.363, 2.028, 10.286], [1.352, 7.004, 6.192], [7.817, 1.752, 5.955], [5.42, 7.312, 5.104], [9.778, 3.491, 6.24], [0.356, 9.223, 10.428], [3.579, 0.453, 5.749], [7.721, 4.544, 12.844], [2.006, 3.444, 6.129], [3.939, 8.68, 10.591], [9.753, 10.49, 5.597], [1.272, 7.04, 7.825], [3.249, 7.429, 11.414], [5.799, 8.831, 5.67], [4.557, 9.705, 11.618], [2.869, 7.014, 5.643], [2.422, 1.617, 11.872], [7.788, 0.97, 8.721], [6.238, 1.427, 8.51], [0.658, 9.84, 6.094], [8.169, 4.528, 10.149], [2.009, 0.063, 5.539], [9.427, 6.544, 8.706], [0.725, 9.852, 7.703], [8.196, 0.486, 10.21], [9.095, 9.728, 12.23], [3.978, 0.544, 7.327], [3.627, 3.347, 5.951], [0.855, 7.192, 14.252], [1.378, 0.998, 9.522], [5.976, 8.555, 7.264], [4.214, 4.76, 5.352], [7.401, 4.099, 7.462], [10.128, 4.641, 11.864], [0.303, 7.75, 12.798], [3.843, 1.911, 9.619], [8.546, 5.216, 11.59], [0.396, 6.037, 8.733], [8.708, 0.782, 11.772], [2.193, 5.107, 12.371], [1.346, 9.899, 9.234], [8.273, 6.78, 11.714], [4.566, 9.791, 5.188], [4.319, 6.324, 5.848], [10.129, 1.604, 12.01], [1.076, 6.045, 10.214], [6.847, 4.35, 23.364], [9.434, 2.597, 24.462], [4.184, 9.599, 24.455], [4.542, 5.974, 17.567], [9.436, 9.597, 24.46], [8.287, 0.85, 24.888], [5.438, 6.098, 22.879], [2.716, 6.099, 23.075], [1.6, 4.35, 23.366], [5.323, 5.898, 20.774], [3.667, 9.028, 19.918], [0.008, 2.493, 20.666], [9.433, 6.096, 24.462], [5.478, 4.353, 24.839], [1.079, 6.029, 19.062], [1.402, 4.474, 21.275], [0.227, 7.852, 24.828], [7.764, 8.169, 17.313], [6.45, 2.334, 19.059], [1.6, 7.85, 23.359], [4.218, 1.023, 20.656], [8.286, 4.35, 24.89], [6.403, 9.688, 19.134], [0.227, 4.345, 24.836], [8.974, 6.347, 19.101], [1.282, 0.746, 21.159], [2.28, 7.806, 19.249], [6.191, 9.657, 16.93], [6.69, 0.834, 21.249], [6.849, 7.845, 23.36], [9.267, 0.818, 21.074], [2.713, 2.602, 23.079], [9.45, 4.258, 20.754], [3.631, 6.298, 19.752], [6.148, 6.152, 18.916], [0.189, 2.592, 22.88], [2.407, 4.452, 19.505], [7.968, 6.096, 23.068], [6.33, 7.79, 21.075], [5.434, 2.608, 22.879], [6.85, 0.85, 23.361], [2.713, 9.601, 23.067], [10.462, 9.624, 20.74], [5.476, 0.851, 24.827], [7.913, 0.864, 19.535], [5.216, 9.77, 20.791], [8.287, 7.843, 24.888], [6.59, 4.376, 21.208], [7.963, 2.602, 23.074], [3.037, 7.854, 24.886], [1.45, 2.749, 19.218], [4.184, 2.601, 24.465], [3.276, 7.501, 17.382], [1.598, 0.85, 23.361], [9.296, 2.146, 18.953], [3.037, 0.848, 24.886], [9.206, 7.907, 21.007], [0.186, 9.601, 22.875], [5.478, 7.85, 24.832], [7.792, 7.914, 19.407], [5.447, 2.569, 20.777], [3.036, 4.353, 24.896], [4.185, 6.1, 24.464], [10.286, 6.079, 20.748], [5.436, 9.596, 22.872], [1.032, 9.366, 18.829], [4.143, 4.039, 20.5], [3.361, 4.407, 17.65], [0.193, 6.095, 22.882], [4.382, 10.477, 17.065], [0.227, 0.845, 24.834], [7.96, 9.597, 23.078], [3.183, 8.998, 15.543], [1.315, 7.843, 21.13], [1.159, 2.204, 14.131], [8.974, 9.638, 19.182], [0.597, 8.25, 15.47], [8.338, 8.169, 9.823], [7.514, 1.431, 12.575], [6.386, 2.88, 16.173], [3.264, 3.926, 14.677], [5.779, 3.426, 11.897], [0.3, 5.752, 14.672], [5.7, 8.876, 15.126], [5.599, 0.239, 13.425], [9.679, 9.856, 16.895], [6.575, 6.496, 14.124], [2.528, 7.102, 13.975], [7.985, 4.213, 18.828], [5.309, 5.363, 15.911], [7.495, 0.586, 16.716], [9.567, 3.669, 14.207], [9.746, 6.252, 16.826], [8.402, 4.337, 16.278], [2.73, 0.712, 18.886], [5.018, 2.473, 14.222]]}, "structure_after_r2SCAN": {"cell_angstrom": [10.5, 10.5, 30.0], "elements": "Si O Si O O Si Si O Si O O O O Si O Si O O O O Si O Si O O Si Si Si O O O O Si O O Si O O O Si O O O Si O Si O O O O O O O Si Si O O O O O O O Si Si Si O Si O O Si O O Hf Hf Hf Hf Hf O O O Hf Hf O Hf Hf O O O O O O Hf O O O O O O Hf Hf O Hf O O O O O O Hf O O O Hf O Hf O Hf Hf O O O O O Hf O Hf O O O O O Hf Hf O Hf Hf O O O O O O O O Sr O O O O Sr O Sr Sr Sr O O Sr Sr Sr O Sr O O Sr Sr O Sr O", "tags": "111100101001000000000101111000010101001010100010101100110001111111110011222122222111221121121212111112121112121222121121221212121221122121112122111111111111111111111111", "positions_angstrom": [[6.959, 4.707, 8.944], [1.661, 3.327, 10.247], [1.179, 1.085, 12.75], [1.24, 9.931, 12.773], [0.617, 8.298, 5.596], [5.634, 7.336, 8.276], [3.338, 6.127, 12.402], [6.863, 6.361, 8.726], [0.221, 8.946, 11.946], [8.092, 10.269, 7.672], [0.619, 5.64, 5.732], [5.209, 8.063, 9.643], [3.835, 1.949, 5.106], [0.667, 4.243, 6.562], [4.625, 6.351, 7.45], [8.202, 0.136, 6.078], [4.425, 3.103, 7.347], [7.179, 9.641, 5.266], [0.771, 4.534, 8.16], [8.822, 2.155, 8.306], [4.677, 1.736, 8.185], [5.638, 4.126, 9.559], [8.435, 2.931, 6.94], [2.821, 9.06, 9.388], [4.734, 5.475, 12.75], [1.148, 4.626, 11.058], [2.405, 1.91, 10.287], [1.352, 7.004, 6.192], [7.817, 1.752, 5.955], [5.42, 7.312, 5.104], [9.778, 3.491, 6.24], [0.384, 9.037, 10.307], [3.579, 0.453, 5.749], [7.78, 4.348, 12.722], [2.006, 3.444, 6.129], [3.903, 8.548, 10.521], [9.753, 10.49, 5.597], [1.272, 7.04, 7.825], [3.302, 7.196, 11.213], [5.799, 8.831, 5.67], [4.331, 9.602, 11.606], [2.869, 7.014, 5.643], [2.476, 1.579, 11.891], [7.788, 0.97, 8.721], [6.238, 1.427, 8.51], [0.658, 9.84, 6.094], [8.134, 4.438, 10.071], [2.009, 0.063, 5.539], [9.443, 6.506, 8.752], [0.725, 9.852, 7.703], [8.191, 0.451, 10.211], [9.19, 9.543, 12.131], [3.978, 0.544, 7.327], [3.627, 3.347, 5.951], [0.953, 6.862, 13.986], [1.461, 0.82, 9.586], [5.976, 8.555, 7.264], [4.214, 4.76, 5.352], [7.401, 4.099, 7.462], [10.16, 4.473, 11.703], [0.385, 7.484, 12.564], [3.892, 1.847, 9.637], [8.584, 5.075, 11.507], [0.419, 6.029, 8.742], [8.81, 0.625, 11.753], [2.304, 4.845, 12.196], [1.387, 9.759, 9.184], [8.294, 6.636, 11.68], [4.566, 9.791, 5.188], [4.319, 6.324, 5.848], [10.255, 1.4, 11.931], [1.145, 5.958, 10.187], [6.801, 3.996, 22.79], [9.389, 2.242, 23.889], [4.138, 9.245, 23.882], [4.505, 5.714, 17.072], [9.391, 9.242, 23.886], [8.242, 0.496, 24.314], [5.392, 5.743, 22.306], [2.67, 5.744, 22.501], [1.555, 3.995, 22.793], [5.266, 5.546, 20.22], [3.601, 8.692, 19.396], [-0.02, 2.143, 20.091], [9.388, 5.741, 23.888], [5.432, 3.998, 24.265], [1.024, 5.715, 18.478], [1.397, 4.142, 20.697], [0.182, 7.497, 24.255], [7.718, 7.816, 16.781], [6.416, 1.986, 18.489], [1.555, 7.496, 22.785], [4.18, 0.681, 20.083], [8.24, 3.995, 24.317], [6.349, 9.322, 18.606], [0.181, 3.991, 24.263], [8.916, 5.999, 18.622], [1.247, 0.402, 20.589], [2.232, 7.491, 18.669], [6.178, 9.347, 16.461], [6.651, 0.487, 20.677], [6.804, 7.49, 22.787], [9.226, 0.48, 20.514], [2.668, 2.247, 22.505], [9.446, 3.91, 20.222], [3.575, 5.97, 19.199], [6.119, 5.854, 18.404], [0.143, 2.237, 22.307], [2.351, 4.127, 18.91], [7.922, 5.741, 22.495], [6.284, 7.441, 20.541], [5.389, 2.253, 22.306], [6.805, 0.495, 22.787], [2.668, 9.246, 22.494], [10.412, 9.28, 20.183], [5.431, 0.497, 24.254], [7.881, 0.52, 18.965], [5.157, 9.43, 20.243], [8.242, 7.488, 24.314], [6.536, 4.022, 20.645], [7.917, 2.247, 22.5], [2.991, 7.499, 24.312], [1.412, 2.42, 18.625], [4.138, 2.247, 23.891], [3.3, 7.284, 16.853], [1.552, 0.495, 22.787], [9.268, 1.801, 18.396], [2.991, 0.494, 24.313], [9.156, 7.58, 20.484], [0.14, 9.246, 22.301], [5.432, 7.496, 24.258], [7.738, 7.562, 18.889], [5.409, 2.218, 20.202], [2.991, 3.998, 24.322], [4.14, 5.746, 23.891], [10.26, 5.75, 20.203], [5.391, 9.241, 22.298], [0.982, 9.046, 18.28], [4.129, 3.681, 19.816], [3.244, 4.184, 17.036], [0.147, 5.74, 22.308], [4.406, 10.262, 16.545], [0.182, 0.49, 24.261], [7.914, 9.242, 22.505], [3.178, 8.873, 15.015], [1.268, 7.487, 20.559], [1.169, 1.785, 14.174], [8.925, 9.283, 18.638], [0.634, 7.927, 15.169], [8.318, 8.108, 9.832], [7.716, 1.268, 12.687], [6.406, 2.614, 15.764], [3.165, 3.618, 14.481], [5.77, 3.362, 11.786], [0.442, 5.401, 14.364], [5.681, 8.577, 14.686], [5.651, 0.097, 13.214], [9.691, 9.556, 16.376], [6.689, 6.33, 13.938], [2.618, 6.828, 13.74], [7.948, 3.881, 18.348], [5.376, 5.033, 15.526], [7.499, 0.257, 16.265], [9.583, 3.321, 13.989], [9.797, 5.944, 16.436], [8.425, 4.056, 15.922], [2.682, 0.384, 18.336], [4.973, 2.258, 13.902]]}, "run_times": ["melt and quench of 2 cells with the learned potential PET-MAD, 64 runs (168 atoms): 3,206 to 5,577 s each on 4 vCPUs (AMD EPYC, Intel Xeon).", "r²SCAN relaxation, 128 runs (168 atoms): 98 to 1,326 s each on 16 vCPUs (AMD EPYC, Intel Xeon).", "HSE06 single point, 4 runs (168 atoms): 426 to 1,154 s each on 16 vCPUs (AMD EPYC, Intel Xeon)."]}